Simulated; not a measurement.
{"formula": "KNbF6", "space_group": "P4_2/mcm", "property": "surface energy and band edges", "of": {"face": "(0 0 1)", "termination": "half a plane of K, with 2 F at 1.08 Å beneath it as cut"}, "method": {"name": "r²SCAN on a slab, with HSE06 for the band edges that are marked so", "program": "dft", "known_error": "In our tests on ten faces, ionisation energies were on average 0.4 eV off in HSE06 and 0.8 in r²SCAN, and up to 1.1 and 1.7 too low (MgO), and seven faces' affinities 0.3 and 0.4 eV off on average, and up to 0.9 and 1.2; the surface energy is untested."}, "notes": ["The band edges are the crystal's own, and leave out the face's states in the gap.", "The cut leaves half of one plane on each side, and a face that ends in a whole plane can have very different values.", "The cut breaks 14.4 K–F (2.60 to 3.02 Å) bonds per nm², for the two new faces together.", "The slab is bare and stoichiometric. A learned potential (PET-OMat) chose its cut and starting positions, from which r²SCAN relaxed it, with its middle held. A reconstruction may have been missed.", "The remaining notes are on the crystal's structure and ground state.", "The gap of a halide in r²SCAN is typically 25 to 35% too narrow, by our tests."], "caution": "Some of these results are doubtful; see the notes after them.", "structure": {"cell": {"a": 5.262, "c": 9.673}, "sites": [["K", "2b", 0, 0, 0.25], ["Nb", "2c", 0.5, 0.5, 0], ["F", "4i", 0.2429, 0.2429, 0], ["F", "8o", 0.3181, 0.3181, 0.362]], "relaxed_in": "r²SCAN", "starting_structure": "a calculated one from the Materials Project", "slab": {"atoms": 96, "thickness_A": 29.0, "surface_cell": {"a": 7.44, "b": 7.44, "gamma": 90.0}}}, "values": {"surface_energy_J_per_m2": 0.21, "ionisation_energy_eV": 8.89, "electron_affinity_eV": 2.77, "ionisation_energy_hse06_eV": 10.02, "electron_affinity_hse06_eV": 2.43, "gap_at_face_eV": 6.0, "filled_surface_states_above_valence_top_eV": 0.12, "tensile_surface_stress_averaged_over_directions_N_per_m": -0.3, "outer_atoms_move_out_from_slab_middle_A": {"K": -0.53}}, "ground_state": {"method": "r²SCAN", "program": "dft", "energy_above_hull_meV_per_atom": 0, "magnetic_order": "none"}, "notes_on_the_results": {"notes": ["The gap is wider than any in our tests, so the band edges may be off by more than in those.", "The remaining notes are on the crystal's structure and ground state.", "The crystal's relaxation began in space group P-4c2 with 16 atoms in the primitive cell, and ended within 0.03 Å of the higher symmetry of space group P4_2/mcm."]}, "run_times": {"this_property": ["The learned potential PET-OMat, first guess at the structure, which DFT may not use (16 atoms): 8 s on 4 vCPUs (Intel Xeon).", "The learned potential PET-OMat, screening and relaxations of candidate slabs, 3 runs (at most 128 atoms): from 2.3 min (1 face) to 19 min (13 faces) on 16 vCPUs (AMD EPYC), summing to 25 min.", "r²SCAN relaxation in a fixed cell, 2 runs (48 atoms, cell with vacuum): 27 s (6 k-points, 5 steps) and 50 s (8 k-points, 10 steps) on 16 vCPUs (AMD EPYC).", "r²SCAN single point, 4 runs: from 9 s (16 atoms, 63 k-points) to 55 s (48 atoms, 9 k-points, cell with vacuum) on 4 vCPUs (Intel Xeon), summing to 2.2 min.", "r²SCAN relaxation in a fixed cell, 4 runs (cell with vacuum): from 26 s (64 atoms, 9 k-points, 5 steps) to 60 s (80 atoms, 8 k-points, 7 steps) on 16 vCPUs (AMD EPYC), summing to 2.6 min.", "r²SCAN single point, 4 runs (cell with vacuum): from 16 s (64 atoms, 9 k-points) to 45 s (80 atoms, 8 k-points) on 16 vCPUs (AMD EPYC), summing to 1.9 min.", "r²SCAN single point, 4 runs: from 14 s (32 atoms, 3×3×3 k-mesh) to 47 s (48 atoms, 4 k-points, cell with vacuum) on 4 vCPUs (AMD EPYC), summing to 2.2 min.", "r²SCAN single point with band energies, 3 runs (cell with vacuum): from 45 s (96 atoms, 9 k-points, bands at 10 k-points) to 69 s (80 atoms, 8 k-points, bands at 18 k-points) on 16 vCPUs (AMD EPYC), summing to 2.8 min.", "r²SCAN single point with band energies, 2 runs (16 atoms, bands at 1 k-point): 8 s (18 k-points) and 9 s (32 k-points) on 4 vCPUs (AMD EPYC).", "HSE06 single point with band energies (16 atoms, 18 k-points, bands at 3 k-points): 12 s on 16 vCPUs (AMD EPYC).", "HSE06 single point, 3 runs (cell with vacuum): from 51 s (48 atoms, 3 k-points) to 67 s (64 atoms, 4 k-points) on 16 vCPUs (AMD EPYC), summing to 2.9 min.", "Together these used 10 vCPU-hours.", "These runs were for 3 cuts of its faces together."]}}